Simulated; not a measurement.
{"formula": "Ba3MgGe2", "space_group": "Ibam", "property": "lattice thermal conductivity", "of": {"temperature_K": 600}, "method": {"name": "the phonons' Boltzmann equation with three-phonon, four-phonon and isotope scattering, and wave-like tunnelling between branches, on forces from r²SCAN", "program": "The DFT code, phono3py 4.13 and FourPhonon 1.3, with our own scripts for the force constants", "known_error": "In our test of r²SCAN near 300 K on 7 crystals with such strongly damped phonons, it was typically a factor of 1.4 from the measured value, and mostly too low."}, "notes": ["Ba and Mg are ordered here on sites with like surroundings, over which a real sample may mix them at random. The conductivity is the ordered model's. Scattering by disorder is left out, so the disordered alloy's may be several times lower, above all where it mixes unlike masses.", "The conductivity is a mean over directions, for the perfect lattice as it is at 0 K, whether or not that survives to this temperature.", "The force constants were fitted to the forces in 118 randomly displaced supercells, without the long-range forces of Born charges, for which the crystal's gap in r²SCAN is too narrow.", "The strongest bonds set the cubic forces' share, which says little of a loosely held atom.", "The carriers' medians are weighted by the heat that each mode carries, and that of the free path needn't be the product of the other two. These medians follow whichever modes still carry the heat, so more scattering can raise them.", "Branches are counted from the lowest at each wavevector.", "The phonons' mesh has 810 wavevectors, and a listed mode's share of the heat is that of all its equivalent wavevectors together. The modes nearest Γ also stand for the longer waves that the mesh misses, so their shares, and those of the lowest frequencies, depend on the mesh.", "Tunnelling between branches is in the conductivity, and is left out of the shares of the heat and of the medians.", "An element's sites are numbered in the order in which the structure lists them.", "Wavevectors q are in the reciprocal axes of the conventional cell."], "caution": "Some of these results are doubtful; see the notes after them.", "structure": {"cell": {"a": 7.838, "b": 15.394, "c": 7.002}, "sites": [["Ba", "4a", 0, 0, 0.25], ["Ba", "8j", 0.1869, 0.3193, 0], ["Mg", "4b", 0.5, 0, 0.25], ["Ge", "8j", 0.2081, 0.6077, 0]], "relaxed_in": "r²SCAN", "starting_structure": "a calculated one from the Alexandria database"}, "values": {"conductivity_W_per_m_K": 0.62, "conductivity_by_axis_W_per_m_K": {"a": 0.63, "b": 0.6, "c": 0.61}, "isotopically_pure_conductivity_W_per_m_K": 0.62, "conductivity_in_100_nm_grains_W_per_m_K": 0.51, "conductivity_by_axis_within_one_100_nm_grain_W_per_m_K": {"a": 0.51, "b": 0.48, "c": 0.53}, "frequency_below_which_heat_is_carried_in_100_nm_grains_cm-1": {"50%": 31, "90%": 78}, "percent_of_heat_by_the_lowest_three_branches_in_100_nm_grains": 70, "lattice_thermal_diffusivity_mm2_per_s": 0.53, "isochoric_heat_capacity_MJ_per_m3_K": 1.17, "heat_carriers": {"median_free_path_nm": 14, "median_speed_km_per_s": 1.7, "median_lifetime_ps": 8.0, "percent_of_heat_capacity_that_carries_half_the_heat": 0.65}, "frequency_below_which_heat_is_carried_cm-1": {"50%": 26, "90%": 72}, "percent_of_heat_by_frequency_cm-1": {"0 to 10": 10, "10 to 20": 25, "20 to 30": 24, "30 to 40": 15, "40 to 50": 7, "50 to 60": 5, "60 to 70": 4, "70 to 80": 4, "80 to 90": 2, "90 to 100": 1, "over 100": 4}, "percent_of_heat_by_branch": {"1": 25, "2": 24, "3": 27, "4": 1, "5": 2, "6": 3, "7 to 36": 18}, "modes_that_carry_the_most_heat": [{"branch": 3, "at": "q = (0, 1/5, 0)", "equivalent_wavevectors": 2, "frequency_cm-1": 13, "speed_km_per_s": 3.0, "lifetime_ps": 48, "percent_of_heat": 3.6}, {"branch": 3, "at": "q = (1/9, 0, 0)", "equivalent_wavevectors": 2, "frequency_cm-1": 14, "speed_km_per_s": 2.8, "lifetime_ps": 46, "percent_of_heat": 3.4}, {"branch": 3, "at": "q = (1/9, 1/5, 0)", "equivalent_wavevectors": 4, "frequency_cm-1": 21, "speed_km_per_s": 3.1, "lifetime_ps": 17, "percent_of_heat": 2.6}, {"branch": 3, "at": "q = (1/9, 1/5, 1/9)", "equivalent_wavevectors": 8, "frequency_cm-1": 26, "speed_km_per_s": 3.0, "lifetime_ps": 8.5, "percent_of_heat": 2.1}, {"branch": 2, "at": "q = (0, 0, 1/9)", "equivalent_wavevectors": 2, "frequency_cm-1": 11, "speed_km_per_s": 2.0, "lifetime_ps": 47, "percent_of_heat": 2.0}, {"branch": 1, "at": "q = (1/9, 1/5, 0)", "equivalent_wavevectors": 4, "frequency_cm-1": 9, "speed_km_per_s": 1.4, "lifetime_ps": 64, "percent_of_heat": 2.0}, {"branch": 1, "at": "q = (1/9, 0, 0)", "equivalent_wavevectors": 2, "frequency_cm-1": 10, "speed_km_per_s": 2.0, "lifetime_ps": 52, "percent_of_heat": 1.9}, {"branch": 2, "at": "q = (0, 1/5, 0)", "equivalent_wavevectors": 2, "frequency_cm-1": 9, "speed_km_per_s": 2.0, "lifetime_ps": 56, "percent_of_heat": 1.9}], "heat_capacity_weighted_anharmonic_linewidth_percent_of_frequency": 6.5, "cubic_forces_at_classical_thermal_displacements_percent_of_harmonic": 29, "four_phonon_percent_of_heat_carrying_phonons_scattering": 13, "tunnelling_percent_of_conductivity": 21}, "ground_state": {"method": "r²SCAN", "program": "dft", "energy_above_hull_meV_per_atom": 74, "magnetic_order": "none"}, "notes_on_the_results": {"notes": ["The conductivity would be 13% higher without four-phonon scattering, and unchanged in the relaxation-time approximation.", "Our own correction for the longest sound waves, which phono3py's mesh samples poorly, gives 11% of the conductivity.", "The grains' walls are taken to scatter every phonon. The conductivity in grains includes 0.13 W/(m K) of tunnelling, which was calculated again with the walls' scattering added to the modes' widths. The values by axis within one grain include tunnelling.", "Tunnelling isn't calculated again for the mean values without four-phonon scattering and with one isotope of each element, but is held at 0.13 W/(m K).", "By the fitted force constants, the lowest optical mode at Γ is 42 cm⁻¹, moving the atoms mostly along b, with 71% of its kinetic energy on Ba (71% on Ba2) and 26% on Ge; and the lowest mode of the waves that double the cell, at q = (1/2, 1/2, 0), is 25 cm⁻¹, with 85% of its kinetic energy on Ba (51% on Ba2 and 34% on Ba1) and 15% on Ge. Under 40 cm⁻¹ the fit can be off by tens of cm⁻¹, and can hide a weak instability. A mode can be low because its atoms are heavy, so these shares needn't show which atom is held most loosely.", "At 600 K its phonons are strongly damped. Heat then also shifts their frequencies, which is left out, and can change the value by a third or more.", "A separate calculation of its harmonic spectrum, by frozen waves, found no imaginary mode at its own wavevectors.", "The remaining notes are on the crystal's structure and ground state.", "In r²SCAN, a gap as narrow as this crystal's is often half the real one, or less."]}, "run_times": {"this_property": ["Drawing of randomly displaced supercells: 2 s on 4 vCPUs (Intel Xeon).", "r²SCAN single point, 122 runs: from 21 s (36 atoms, 18 k-points) to 3.2 min (60 atoms, 40 k-points) on 16 vCPUs, summing to 2.1 h.", "phono3py and FourPhonon, phonon Boltzmann transport with three-phonon scattering and randomly sampled four-phonon processes, after a fit of force constants to given forces (12 atoms, 810 three-phonon q-points): 4.0 min on 16 vCPUs (AMD EPYC).", "Together these used 35 vCPU-hours."]}}